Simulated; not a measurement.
{"formula": "CsBaF3", "space_group": "C2/c", "property": "band gap", "method": {"name": "HSE06, without phonons or spin–orbit coupling, but for the values that name the coupling", "program": "dft"}, "caution": "The crystal's structure or ground state is in some doubt; see the notes after the results.", "values": {"band_gap_eV": 7.59, "gap_type": "direct", "valence_top_at": "Γ", "conduction_bottom_at": "Γ", "least_direct_gap_eV": 7.59, "band_gap_with_spin_orbit_eV": 7.5}, "structure": {"cell": {"a": 12.211, "b": 7.053, "c": 12.137, "beta": 108.76}, "sites": [["Cs", "8f", 0.1344, 0.2194, 0.633], ["Ba", "4c", 0.25, 0.25, 0], ["Ba", "4e", 0, 0.2578, 0.25], ["F", "8f", 0.0758, 0.2238, 0.0757], ["F", "8f", 0.148, 0.4802, 0.8358], ["F", "8f", 0.1613, 0.0213, 0.3562]], "relaxed_in": "r²SCAN", "starting_structure": "a calculated one from the Alexandria database"}, "ground_state": {"method": "r²SCAN", "program": "dft", "energy_above_hull_meV_per_atom": 59, "band_gap_eV": 6.42, "magnetic_order": "none"}, "notes_on_the_results": {"notes": ["The gap with spin–orbit coupling is HSE06's, less the 0.09 eV that the coupling takes from the gap in r²SCAN on this structure.", "The remaining notes are on the crystal's structure and ground state.", "Learned potentials relaxed some other structures of this formula and put them higher, and DFT didn't calculate them, so one may still be lower."], "on_the_method": {"known_error": "In our tests on 19 halides to which it gave over 6 eV, HSE06 was 2 eV narrower than the measured gap on average."}}, "run_times": {"this_property": ["HSE06 single point with band energies (20 atoms, 15 k-points, bands at 5 k-points): 12 s on 16 vCPUs (AMD EPYC).", "r²SCAN+SOC single point with band energies (20 atoms, 24 k-points, with a search for the band edges over many further k-points): 52 s on 16 vCPUs (Intel Xeon).", "Together these used 17 vCPU-minutes.", "Of these, the runs added for a study of the band edges with spin–orbit coupling (methods run: r²SCAN+SOC) used 14 vCPU-minutes.", "A calculation may also rest on runs that weren't added for it."]}}